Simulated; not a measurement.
{"formula": "Ba2Pt5Au5", "space_group": "Pmmm", "property": "orbital make-up of the electronic states", "method": {"name": "r²SCAN, with Löwdin's projections of the states", "program": "our DFT code", "known_error": "In our tests on 61 crystals, our DFT code and VASP agreed within 0.05 eV on a centre and 1 point on a share nine times in ten, but another choice of orbitals often changes a share by 10 to 60% of itself, and typically moves a centre by 0.1 eV, or by 0.3 for an early metal's d and 0.7 for a metal's p."}, "notes": ["Our DFT code projects the states on free atoms' orbitals, made orthogonal by Löwdin's method, and our own script averages over energy, so counts and shares are approximate.", "A shell's centre is the mean energy of the middle 80% of its filled states, over all its element's atoms, and its marks are the means around their 10% and 90% points. Its count includes its share of the bonds, so a formally empty shell has one too.", "Energies are from the Fermi level, and states are counted down to −12 eV, or −17 for Ba 5p. A shell may have gaps between its marks, so its centre is a mean and needn't be a level. Weight in a distant band can pull a mark far out, and the centre too.", "Densities of states are of both spins, and are converged to about 5%, except beside narrow peaks and in dips. Those at the Fermi level are averaged over about 0.1 eV, so beside a steep edge they take in its tail.", "The rest of the states lies in shells that aren't named, such as most elements' outer s, or in no orbital, as between the atoms. Most metals' empty p shells aren't projected on, so their neighbours' counts and shares take in part of that weight.", "The empty d shell of Ba is projected on for the shares, and not for the counts.", "The d shell of Ba is wide enough to take in part of the neighbours' states, so its weight at the Fermi level can be too high.", "These states are calculated without spin–orbit coupling, which would split Au 5d, Ba 5p and Pt 5d."], "values": {"filled_shells": {"Ba 5p": {"electrons_per_atom": 6.0, "centre_eV": -13.15, "lower_mark_eV": -13.3, "upper_mark_eV": -11.9}, "Pt 5d": {"electrons_per_atom": 9.2, "centre_eV": -2.57, "lower_mark_eV": -5.2, "upper_mark_eV": -0.9}, "Au 5d": {"electrons_per_atom": 9.7, "centre_eV": -4.35, "lower_mark_eV": -5.9, "upper_mark_eV": -2.1}}, "states_at_the_fermi_level_per_eV_per_atom": 0.42, "mean_states_per_eV_per_atom_in_ranges_from_the_fermi_level": {"−1.5 to 0 eV": 0.85, "−0.3 to 0 eV": 0.56, "0 to 0.3 eV": 0.3, "0 to 1.5 eV": 0.29}, "shares_at_the_fermi_level_percent": {"Pt 5d": 64, "Au 5d": 14, "Ba 5d": 4, "the rest": 18}, "states_at_the_fermi_level_per_eV_per_atom_of_its_element": {"Ba 5d": 0.098, "Pt 5d": 0.64, "Au 5d": 0.14}}, "structure": {"cell": {"a": 4.479, "b": 5.621, "c": 9.823}, "sites": [["Ba", "1a", 0, 0, 0], ["Ba", "1g", 0, 0.5, 0.5], ["Pt", "1d", 0.5, 0, 0.5], ["Pt", "4v", 0.5, 0.2503, 0.2539], ["Au", "1f", 0.5, 0.5, 0], ["Au", "2q", 0, 0, 0.333], ["Au", "2r", 0, 0.5, 0.1743]], "relaxed_in": "r²SCAN", "starting_structure": "a calculated one from the Alexandria database"}, "ground_state": {"method": "r²SCAN", "program": "our DFT code", "energy_above_hull_meV_per_atom": 0, "magnetic_order": "none"}, "notes_on_the_results": {"notes": ["Within 1.5 eV of the Fermi level the density of states, per eV and atom and averaged over about 0.1 eV, is highest (1.65) at the lower end of that range. Within 1.5 eV of the Fermi level it is lowest (0.25) at +0.65 eV."]}, "run_times": {"this_property": ["Our DFT code, r²SCAN single point with density of states, 2 runs (12 atoms, 224 k-points, 1,260-point k-mesh for the density of states): 43 s each on 16 vCPUs (AMD EPYC).", "Of these, the runs added for the analysis of the shells (methods run: r²SCAN) used 11 vCPU-minutes.", "Of these, the runs added for the analysis of the Fermi level (methods run: r²SCAN) used 11 vCPU-minutes.", "A calculation may also rest on runs that weren't added for it."]}}